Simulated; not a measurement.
{"material": "amorphous SiO₂/largely crystalline HfO₂ with an oxide layer of 75% Y and 25% P", "family": "dipole layers between amorphous silica and largely crystalline hafnia", "design": {"dopant": "P", "codopant": "Y", "share": 75}, "added_cations_1e14_per_cm2": {"P": 1.81, "Y": 5.44}, "method": "Learned potentials made this structure. NEP89 quenched the two films, and PET-MAD relaxed them, and then, with every mass set to 25 u, melted the middle of the stack at 5000 K, held it at 3200 K for 4.5 ps, cooled it to 1400 K in 9 ps and then to 100 K, and relaxed it. r²SCAN at 500 eV (PAW, Γ point, dipole correction) then relaxed it for up to 12 steps, towards 0.12 eV/Å. Atoms tagged 0 stayed where the potentials put them, and those tagged 2 moved as one body. The undoped stacks' and crystalline oxides' values were calculated beforehand in the DFT code, with the same PAW files. A threshold shift is the vacuum step of a blank, which is the same stack with a layer of HfO₂, less this stack's. In trials with P alone, no chain of bonds joined the silica to the hafnia in 3 of 16 cells. The shift of such a cell is that of two separate faces with the oxide between them, and not of a bonded gate stack.", "check_against_measurements": "This method missed its check: for six elements, differences between mean shifts were 0.32 V off, where 0.25 was allowed and predicting no change gives 0.44. That supports a large change's direction, and not its size. The other quantities are unchecked. No measured shift was compared for P. Measured with Y alone, in other stacks: −0.14 V for 0.1 nm of its oxide, and −0.22 V for 0.7 nm (Zheng et al., IEEE Transactions on Electron Devices, 2022).", "limits": "There is no silicon channel, gate metal or fixed charge, and the layer was put at the interface by hand. The potentials have no explicit long-range electrostatics. PET-MAD's energies favour large dipoles more than r²SCAN's do, so it probably exaggerates differences between layers. The slab's free faces can set its gap. The melt's height is fixed by an assumed volume for each oxide, which the added thickness mostly repeats.", "note": "This is one small glass. Its step scatters from glass to glass by 0.6 to 1.2 V, depending on the layer, so only the mean of many is a prediction. A state's shares are as the DFT code divides it among the atoms, and another division would give other shares.", "zero_of_the_shifts": "The blank only adds HfO₂ to HfO₂, which should shift nothing, yet its vacuum step lies 0.26 ± 0.05 V from that of the stack with no layer, for an unknown cause. So the zero of these shifts is unsure by about that much, and those from the blank were mostly more negative than the measured ones.", "threshold_shift_of_all_cells_V": {"mean": -0.339, "standard_error": 0.076, "cells": 128, "mean_from_the_stack_with_no_layer": -0.074}, "r2SCAN": {"vacuum_step_hafnia_less_silica_eV": -1.441, "slab_gap_eV": 4.17, "highest_filled_state_shares": {"O": 0.95, "Si": 0.01, "Hf": 0.01, "Y": 0.02, "P": 0.0}, "lowest_empty_state_shares": {"O": 0.39, "Si": 0.0, "Hf": 0.61, "Y": 0.0, "P": 0.0}, "threshold_shift_V": 0.475, "largest_force_left_eV_per_angstrom": 0.435, "dopants": {"P": {"effective_coordination_number": 3.9, "oxygen_bond_angstrom": 1.541, "share_of_its_oxygens_on_Si": 0.0, "share_of_its_oxygens_on_Hf": 0.62}, "Y": {"effective_coordination_number": 5.27, "oxygen_bond_angstrom": 2.261, "share_of_its_oxygens_on_Si": 0.39, "share_of_its_oxygens_on_Hf": 0.43}}, "Si_O_Si_bridges": 44, "oxygens_on_one_Si": 8, "O_O_bonds": 0}, "HSE06_on_that_structure": {"vacuum_step_hafnia_less_silica_eV": -1.582, "slab_gap_eV": 5.202}, "structure_from_the_learned_potentials": {"cell_angstrom": [10.5, 10.5, 30.0], "elements": "O Si Si Si O O O Si O O O O O O O Si O O Si Si O O Si O O Si O O Si O Si O Si O Si O O O Si O O O O O Si Si O O O Si O O O O Si O O Si O O O O O Si O Si O Si Si Si O O O O Hf O O O Hf Hf O Hf O Hf Hf O O Hf O O O O Hf O O O O Hf Hf O O O Hf O O Hf O O O O Hf O Hf Hf O O Hf Hf Hf O O O O O O O O O Hf O O Hf Hf Hf Hf O O O O Hf O O O O Y O Y O Y O P O P O O O Y O O Y O O O O O Y", "tags": "0001010110010101001110110111000101111000000100001001010101111010110001011212121111122222121211121222222211212221121212112122121111212212112221111111111111111111111111", "positions_angstrom": [[7.743, 0.365, 5.83], [9.655, 6.299, 8.449], [7.18, 1.645, 6.705], [7.186, 3.716, 12.442], [1.966, 5.513, 6.032], [2.643, 4.008, 9.948], [10.245, 7.582, 7.664], [2.114, 9.041, 10.547], [3.466, 9.062, 11.454], [6.762, 8.245, 5.635], [7.498, 1.3, 8.283], [9.378, 1.227, 10.304], [8.402, 5.485, 7.798], [3.952, 8.758, 14.127], [0.429, 5.288, 8.37], [8.018, 1.082, 11.15], [3.124, 0.401, 7.056], [3.268, 7.054, 7.794], [9.558, 8.044, 13.856], [2.377, 4.571, 11.443], [7.262, 3.13, 14.0], [9.973, 4.476, 6.078], [4.987, 5.949, 11.533], [5.338, 7.303, 12.331], [5.882, 6.712, 7.623], [0.22, 6.778, 11.145], [8.018, 8.611, 13.74], [5.84, 9.772, 12.604], [1.796, 0.036, 7.926], [5.55, 1.588, 6.506], [4.544, 6.226, 8.381], [1.509, 7.542, 10.575], [3.195, 3.532, 8.473], [9.538, 6.633, 10.031], [1.658, 2.166, 12.861], [7.163, 2.431, 11.38], [0.59, 2.646, 13.98], [1.057, 1.199, 8.821], [6.973, 10.341, 8.832], [4.412, 6.795, 5.496], [4.245, 4.676, 7.998], [9.366, 8.758, 5.644], [4.045, 2.17, 8.581], [5.903, 4.686, 11.999], [7.913, 9.271, 6.224], [8.308, 4.665, 6.401], [7.144, 5.593, 5.597], [2.264, 9.379, 8.972], [2.938, 1.967, 15.723], [2.872, 6.86, 6.216], [5.365, 10.351, 8.474], [4.964, 6.3, 9.935], [7.734, 9.245, 7.873], [3.418, 5.713, 11.852], [6.051, 6.814, 6.011], [0.965, 2.155, 11.373], [7.751, 3.126, 6.375], [7.243, 10.002, 13.378], [0.948, 10.098, 10.988], [10.485, 9.066, 14.736], [10.155, 7.624, 12.39], [1.903, 3.441, 7.461], [8.534, 4.545, 12.24], [0.908, 4.65, 6.938], [0.854, 5.304, 11.672], [4.583, 8.722, 12.636], [0.64, 10.018, 6.955], [0.274, 8.526, 6.464], [4.538, 0.976, 7.623], [0.472, 1.028, 10.351], [1.712, 7.989, 5.826], [7.225, 10.355, 10.39], [4.26, 0.033, 16.358], [2.042, 5.795, 22.683], [1.909, 0.514, 18.909], [10.015, 2.3, 22.476], [5.834, 9.197, 18.806], [2.043, 9.296, 22.686], [7.095, 0.381, 19.171], [4.618, 5.934, 20.344], [0.726, 0.558, 20.847], [7.17, 4.154, 18.922], [0.518, 9.483, 18.917], [3.509, 9.294, 24.083], [6.173, 0.551, 22.981], [7.288, 2.302, 22.684], [4.76, 5.8, 22.499], [6.173, 7.549, 22.982], [5.819, 0.496, 20.824], [4.804, 0.548, 24.456], [8.675, 7.502, 20.613], [7.619, 4.051, 24.5], [9.742, 9.329, 20.431], [8.68, 3.839, 20.218], [0.596, 4.036, 20.947], [7.286, 9.301, 22.686], [5.909, 7.558, 20.799], [3.508, 2.294, 24.083], [8.765, 2.299, 24.064], [10.058, 7.55, 24.431], [7.617, 0.552, 24.499], [10.014, 5.798, 22.476], [3.507, 5.794, 24.081], [4.76, 9.3, 22.5], [3.051, 9.227, 18.729], [4.639, 2.257, 20.291], [2.36, 7.544, 24.499], [7.697, 3.631, 17.134], [2.361, 4.044, 24.499], [4.804, 7.546, 24.456], [0.929, 0.544, 22.964], [6.253, 2.294, 19.087], [9.917, 5.698, 20.383], [0.928, 4.044, 22.961], [8.448, 9.302, 18.858], [2.36, 0.544, 24.504], [7.31, 7.532, 19.064], [8.765, 5.798, 24.064], [10.089, 2.327, 20.388], [6.008, 5.852, 18.854], [10.059, 4.046, 24.432], [9.331, 1.39, 16.065], [10.056, 0.549, 24.432], [4.804, 4.048, 24.457], [3.354, 7.513, 20.571], [4.761, 2.301, 22.5], [7.567, 7.73, 16.993], [0.48, 7.53, 17.342], [4.394, 9.255, 20.333], [8.616, 5.841, 18.755], [2.043, 2.293, 22.685], [1.729, 7.693, 18.906], [0.928, 7.545, 22.961], [8.764, 9.299, 24.064], [7.457, 2.106, 15.775], [7.287, 5.8, 22.684], [5.702, 4.091, 20.809], [3.266, 4.146, 19.771], [7.618, 7.549, 24.498], [6.173, 4.05, 22.982], [10.014, 9.299, 22.476], [5.377, 2.323, 16.334], [3.363, 0.642, 20.434], [0.602, 2.097, 18.686], [9.428, 6.146, 16.684], [3.695, 1.683, 18.163], [10.055, 4.598, 13.658], [6.882, 0.192, 14.793], [2.402, 10.104, 14.925], [7.188, 0.461, 17.211], [2.447, 4.836, 18.597], [1.323, 0.233, 16.842], [4.101, 1.573, 16.624], [10.204, 4.387, 15.834], [3.287, 6.147, 18.42], [2.597, 3.487, 12.615], [6.102, 9.292, 16.312], [8.31, 0.429, 12.6], [2.254, 4.012, 17.391], [9.857, 9.813, 16.812], [0.646, 7.543, 20.686], [9.436, 6.601, 14.566], [1.083, 5.515, 19.045], [2.353, 0.795, 13.231], [8.695, 0.775, 20.342], [0.752, 2.568, 16.299]]}, "structure_after_r2SCAN": {"cell_angstrom": [10.5, 10.5, 30.0], "elements": "O Si Si Si O O O Si O O O O O O O Si O O Si Si O O Si O O Si O O Si O Si O Si O Si O O O Si O O O O O Si Si O O O Si O O O O Si O O Si O O O O O Si O Si O Si Si Si O O O O Hf O O O Hf Hf O Hf O Hf Hf O O Hf O O O O Hf O O O O Hf Hf O O O Hf O O Hf O O O O Hf O Hf Hf O O Hf Hf Hf O O O O O O O O O Hf O O Hf Hf Hf Hf O O O O Hf O O O O Y O Y O Y O P O P O O O Y O O Y O O O O O Y", "tags": "0001010110010101001110110111000101111000000100001001010101111010110001011212121111122222121211121222222211212221121212112122121111212212112221111111111111111111111111", "positions_angstrom": [[7.743, 0.365, 5.83], [9.655, 6.299, 8.449], [7.18, 1.645, 6.705], [6.823, 3.61, 12.441], [1.966, 5.513, 6.032], [2.673, 3.941, 9.954], [10.245, 7.582, 7.664], [1.969, 9.046, 10.522], [3.237, 9.084, 11.527], [6.762, 8.245, 5.635], [7.498, 1.3, 8.283], [9.289, 1.299, 10.331], [8.402, 5.485, 7.798], [3.8, 8.856, 14.186], [0.429, 5.288, 8.37], [7.896, 1.156, 11.132], [3.124, 0.401, 7.056], [3.268, 7.054, 7.794], [9.29, 7.984, 13.672], [2.307, 4.477, 11.423], [6.503, 2.866, 13.863], [9.973, 4.476, 6.078], [4.804, 5.992, 11.532], [5.104, 7.325, 12.399], [5.882, 6.712, 7.623], [0.198, 6.64, 11.089], [7.936, 8.565, 13.018], [5.612, 9.832, 12.505], [1.796, 0.036, 7.926], [5.55, 1.588, 6.506], [4.544, 6.226, 8.381], [1.395, 7.538, 10.546], [3.195, 3.532, 8.473], [9.473, 6.609, 10.027], [1.424, 2.214, 12.85], [6.987, 2.484, 11.231], [0.272, 2.786, 13.839], [1.057, 1.199, 8.821], [6.973, 10.341, 8.832], [4.412, 6.795, 5.496], [4.245, 4.676, 7.998], [9.366, 8.758, 5.644], [4.045, 2.17, 8.581], [5.68, 4.698, 11.939], [7.913, 9.271, 6.224], [8.308, 4.665, 6.401], [7.144, 5.593, 5.597], [2.264, 9.379, 8.972], [2.185, 1.93, 15.642], [2.872, 6.86, 6.216], [5.365, 10.351, 8.474], [4.866, 6.379, 9.949], [7.734, 9.245, 7.873], [3.239, 5.713, 11.827], [6.051, 6.814, 6.011], [0.909, 2.185, 11.295], [7.751, 3.126, 6.375], [7.082, 9.933, 13.206], [0.757, 10.071, 10.908], [10.139, 9.069, 14.53], [10.18, 7.179, 12.528], [1.903, 3.441, 7.461], [8.205, 4.395, 12.541], [0.908, 4.65, 6.938], [0.765, 5.138, 11.484], [4.381, 8.77, 12.657], [0.64, 10.018, 6.955], [0.274, 8.526, 6.464], [4.538, 0.976, 7.623], [0.379, 1.05, 10.31], [1.712, 7.989, 5.826], [7.216, 10.344, 10.394], [3.562, 0.059, 16.309], [1.062, 5.734, 22.49], [1.022, 0.461, 18.768], [9.035, 2.238, 22.284], [4.929, 9.124, 18.623], [1.062, 9.234, 22.493], [6.176, 0.296, 18.948], [3.663, 5.87, 20.162], [-0.204, 0.496, 20.662], [6.254, 4.102, 18.741], [-0.389, 9.457, 18.721], [2.528, 9.233, 23.891], [5.192, 0.49, 22.789], [6.308, 2.241, 22.491], [3.78, 5.739, 22.306], [5.192, 7.488, 22.789], [4.901, 0.429, 20.623], [3.823, 0.487, 24.263], [7.713, 7.481, 20.426], [6.638, 3.99, 24.307], [8.791, 9.272, 20.211], [7.76, 3.759, 20.014], [-0.345, 3.983, 20.756], [6.305, 9.239, 22.494], [4.949, 7.497, 20.613], [2.528, 2.232, 23.891], [7.785, 2.238, 23.871], [9.077, 7.488, 24.238], [6.637, 0.491, 24.306], [9.033, 5.737, 22.284], [2.527, 5.733, 23.888], [3.78, 9.238, 22.308], [2.13, 9.156, 18.548], [3.764, 2.18, 20.096], [1.38, 7.482, 24.307], [6.926, 3.665, 16.949], [1.38, 3.983, 24.306], [3.823, 7.484, 24.264], [-0.052, 0.483, 22.772], [5.412, 2.245, 18.939], [8.986, 5.641, 20.194], [-0.052, 3.983, 22.769], [7.538, 9.223, 18.59], [1.38, 0.482, 24.312], [6.357, 7.468, 18.868], [7.785, 5.737, 23.871], [9.179, 2.264, 20.189], [5.064, 5.772, 18.685], [9.078, 3.985, 24.24], [8.597, 1.38, 16.056], [9.075, 0.488, 24.239], [3.823, 3.986, 24.265], [2.399, 7.451, 20.398], [3.781, 2.24, 22.308], [6.559, 7.53, 16.803], [-0.554, 7.458, 17.219], [3.47, 9.179, 20.14], [7.677, 5.787, 18.612], [1.063, 2.232, 22.493], [0.77, 7.636, 18.713], [-0.053, 7.484, 22.769], [7.784, 9.237, 23.871], [6.754, 2.056, 15.702], [6.307, 5.738, 22.492], [4.753, 4.029, 20.629], [2.323, 4.144, 19.596], [6.638, 7.488, 24.306], [5.192, 3.989, 22.79], [9.033, 9.238, 22.284], [4.602, 2.377, 16.209], [2.447, 0.572, 20.276], [-0.232, 2.065, 18.525], [8.374, 5.959, 16.491], [2.905, 1.706, 18.066], [9.869, 4.836, 13.604], [6.813, -0.278, 14.782], [1.825, 10.066, 14.876], [6.232, 0.503, 17.021], [1.525, 4.815, 18.412], [0.567, 0.168, 16.68], [3.36, 1.596, 16.542], [9.441, 4.331, 15.644], [2.34, 6.135, 18.214], [2.504, 3.439, 12.641], [5.307, 9.188, 16.033], [8.045, 0.61, 12.645], [1.396, 3.992, 17.199], [9.125, 9.702, 16.576], [-0.31, 7.486, 20.488], [8.879, 6.722, 14.565], [0.146, 5.456, 18.847], [1.957, 0.764, 13.229], [7.789, 0.704, 20.106], [0.002, 2.519, 16.13]]}, "run_times": ["melt and quench of 2 cells with the learned potential PET-MAD, 64 runs (166 atoms): 2,109 to 5,119 s each on 4 vCPUs (AMD EPYC, Intel Xeon).", "r²SCAN relaxation, 128 runs (166 atoms): 110 to 1,414 s each on 16 vCPUs (AMD EPYC, Intel Xeon).", "HSE06 single point, 4 runs (166 atoms): 738 to 1,141 s each on 16 vCPUs (Intel Xeon)."]}